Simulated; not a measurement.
{"formula": "La2Rh6P", "space_group": "Fm-3m", "property": "magnetic moments under pressure", "method": {"name": "r²SCAN, from cells of slightly less and more volume with the shape and atoms relaxed, at 0 K", "program": "dft", "known_error": "In our tests of r²SCAN on three strongly magnetic metals, the net moment's fall with pressure was within 12% of the measured one in two of them, but three times too small in YFe₂, and in 29 crystals whose d ln m/d ln V was 1 or more, another meta-GGA found no magnetic order in half, and typically differed by a factor of two in the rest."}, "caution": "The crystal's structure or ground state is in some doubt; see the notes after the results.", "values": {"log_moment_slope_with_log_volume": 25.5, "hydrostatic_bulk_modulus_GPa": 157}, "structure": {"cell": {"a": 8.53}, "sites": [["La", "8c", 0.25, 0.25, 0.25], ["Rh", "24e", 0.2662, 0, 0], ["P", "4a", 0, 0, 0]], "relaxed_in": "r²SCAN", "starting_structure": "a calculated one from the Alexandria database"}, "ground_state": {"method": "r²SCAN", "program": "dft", "energy_above_hull_meV_per_atom": 0, "magnetic_order": "ferromagnetic", "kind_of_order_is_decided_in_this_method": false}, "notes_on_the_results": {"notes": ["With 2% less and more volume (steps of 0.02 in ln V), and the shape and atoms relaxed, in the same magnetic order, the pressure changes by +3.32 and −2.96 GPa, which is a bulk modulus of 157 GPa.", "The integral of the spin density's size, which is 0.12 μB per atom, changes by −48.85% when squeezed and by +53.18% when stretched, so d ln m/d ln V is 25.51. The net moment changes by −0.399 and +0.428 μB per formula unit.", "The remaining notes are on the crystal's structure and ground state.", "The magnetic order is undecided, since the lowest states are too close to rank with confidence. DFT often gives a metal weak moments that the real one lacks, so this one's may not be real."]}, "run_times": {"this_property": ["r²SCAN relaxation in a fixed cell, 3 runs (9 atoms, 8×8×8 k-mesh, spin-polarised, 3 steps): 11 to 18 s each on 16 vCPUs (AMD EPYC), summing to 41 s."]}}